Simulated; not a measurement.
{"formula": "C6H8CdN10O2", "space_group": "Fdd2", "property": "band gap", "method": {"name": "HSE06, without phonons or spin–orbit coupling, but for the values that name the coupling", "program": "dft"}, "notes": ["HSE06's band edges were sought on its k-mesh, at points where the ground state's bands lie at or near their edges, and where its own levels pointed to a narrower gap. So a place that symmetry doesn't fix is usually taken from those bands, and is only rough.", "Coordinates of k are in the reciprocal axes of the conventional cell."], "values": {"band_gap_eV": 5.67, "gap_type": "indirect", "valence_top_at": "near k = (0, 0, 0.33)", "conduction_bottom_at": "near k = (1, 1, 0.26)", "least_direct_gap_eV": 5.71, "least_direct_gap_at": "near k = (0, 0, 0.62)", "band_gap_with_spin_orbit_eV": 5.67}, "structure": {"cell": {"a": 16.035, "b": 19.308, "c": 7.395}, "sites": [["Cd", "8a", 0, 0, 0.0002], ["C", "16b", 0.0366, 0.1427, 0.7757], ["C", "16b", 0.1039, 0.3611, 0.4036], ["C", "16b", 0.1019, 0.1931, 0.7161], ["O", "16b", 0.0487, 0.0796, 0.7772], ["N", "16b", 0.0226, 0.1285, 0.2523], ["N", "16b", 0.0359, 0.3275, 0.3334], ["N", "16b", 0.0642, 0.1854, 0.2701], ["N", "16b", 0.0724, 0.0799, 0.1791], ["N", "16b", 0.1074, 0.4267, 0.4586], ["H", "16b", 0.0418, 0.2743, 0.318], ["H", "16b", 0.0749, 0.2402, 0.6603], ["H", "16b", 0.1111, 0.4583, 0.0842], ["H", "16b", 0.1435, 0.1682, 0.62]], "relaxed_in": "r²SCAN+rVV10", "starting_structure": "a measured one from the Crystallography Open Database"}, "ground_state": {"method": "r²SCAN+rVV10", "program": "dft", "energy_above_hull_meV_per_atom": 204, "band_gap_eV": 4.69, "magnetic_order": "none"}, "notes_on_the_results": {"notes": ["Spin–orbit coupling doesn't change the gap in r²SCAN on this structure, and so is taken not to change HSE06's.", "The remaining notes are on the crystal's structure and ground state.", "Its volume ends 8% smaller and its cell's c ends 10% shorter than in the measured structure from which it began."], "on_the_method": {"known_error": "In our tests on crystals other than halides to which it gave 4 to 6 eV, HSE06 missed 14 measured band gaps by 0.4 eV on average, nearly always too narrow, and 28 edges of absorption by as much, either way."}}, "run_times": {"this_property": ["HSE06 single point with band energies (54 atoms, 12 k-points, bands at 7 k-points): 1.8 min on 16 vCPUs (AMD EPYC).", "r²SCAN single point, 2 runs (54 atoms): 14 s (3×3×3 k-mesh) and 27 s (81 k-points) on 16 vCPUs (AMD EPYC).", "r²SCAN single point with band energies, 2 runs (54 atoms, 3×3×3 k-mesh): 28 s (bands at 28 k-points) and 37 s (bands at 48 k-points) on 16 vCPUs (AMD EPYC).", "r²SCAN+SOC single point with band energies (54 atoms, 3×3×3 k-mesh, with a search for the band edges over many further k-points): 2.4 min on 16 vCPUs (AMD EPYC).", "Together these used 95 vCPU-minutes.", "Of these, the runs added for a study of the band edges with spin–orbit coupling (methods run: r²SCAN, r²SCAN+SOC) used 66 vCPU-minutes.", "A calculation may also rest on runs that weren't added for it."]}}